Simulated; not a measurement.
{"formula": "K3NpO2F5", "space_group": "I4_1/a", "property": "effective masses", "method": {"name": "r²SCAN without spin–orbit coupling or phonons, as the bare bands' conductivity masses, averaged over each edge's carriers at 300 K", "program": "The DFT code and BoltzTraP2 26.3.1"}, "notes": ["A carrier's mass is the harmonic mean over directions.", "The distance to the next band is the least at one k-point, among the states within 0.1 eV of the edge.", "A density-of-states mass is that of one band with both spins which would hold as many carriers.", "The moments are held in their order, which a real crystal may have lost at 300 K. Another order, even of nearly the same energy, can halve or double a heavy mass.", "Values are capped at 50 mₑ. A heavier mass is only rough, and the interpolation's noise can make it far too light.", "In reality an actinide's 5f bands are much changed by spin–orbit coupling and by correlation, which are left out, so the figures for any edge that is made of them are only a rough guide.", "Coordinates of k are in the reciprocal axes of the conventional cell.", "The remaining notes are on the crystal's structure and ground state.", "A partly filled 5f shell has several states in r²SCAN, and a calculation can end in one that is up to 0.1 eV per atom above the lowest, with another gap and another ranking of the magnetic orders.", "The ground state's moments on neptunium are the spins alone, without the orbital moments that spin–orbit coupling brings. The real moments on neptunium, and their order, may be quite different, or they may vanish.", "r²SCAN puts the filled 5f levels of neptunium too high and the empty ones too low, so the real gap may be much wider than r²SCAN's, as it was by 1.5 to 2 eV in our tests of three dioxides.", "With spin–orbit coupling a gap in r²SCAN is usually too narrow, so it needn't be nearer the real one than the gap without.", "r²SCAN can choose the wrong magnetic order, or give one to a crystal that really has none."], "caution": "Some of these results are doubtful; see the notes after them.", "structure": {"origin_choice": 2, "cell": {"a": 9.099, "c": 18.008}, "sites": [["K", "4a", 0, 0.25, 0.125], ["K", "4b", 0, 0.25, 0.625], ["K", "16f", 0.207, 0.0141, 0.4853], ["Np", "8e", 0, 0.25, 0.3514], ["O", "16f", 0.0441, 0.4424, 0.8991], ["F", "8e", 0, 0.25, 0.4796], ["F", "16f", 0.0194, 0.3961, 0.2524], ["F", "16f", 0.0541, 0.4798, 0.3936]], "relaxed_in": "r²SCAN", "starting_structure": "a measured one from the Crystallography Open Database"}, "values": {"electron_mass_mₑ": "over 50", "electron_masses_by_direction_mₑ": {"in the ab plane": "over 50", "along c": "over 50"}, "electron_density_of_states_mass_mₑ": 33, "effective_density_of_conduction_states_at_300_K_per_cm3": 4.8e+21, "conduction_bottom_at": "zone-boundary point k = (0, 0, 1)", "distance_to_the_next_conduction_band_of_its_spin_eV": 0.0, "distance_to_the_conduction_bottom_of_the_other_spin_eV": 0.18, "hole_mass_mₑ": "over 50", "hole_masses_by_direction_mₑ": {"in the ab plane": "over 50", "along c": "over 50"}, "hole_density_of_states_mass_mₑ": 34, "effective_density_of_valence_states_at_300_K_per_cm3": 5e+21, "valence_top_at": "zone-boundary point k = (0, 0, 1)", "distance_to_the_next_valence_band_of_its_spin_eV": 0.0, "distance_to_the_valence_top_of_the_other_spin_eV": 1.18}, "ground_state": {"method": "r²SCAN", "program": "dft", "energy_above_hull_meV_per_atom": 0, "magnetic_order": "ferromagnetic", "kind_of_order_is_decided_in_this_method": false}, "notes_on_the_results": {"notes": ["Electrons, whose edge lies at the zone-boundary point k = (0, 0, 1): 460 mₑ in the ab plane and 470 along c, with a harmonic mean of 460. Their density-of-states mass, that of one band with both spins which would hold as many carriers as all their valleys do, is 33.1 mₑ. Two bands of one spin meet at the edge, to within 5 meV. The other spin's edge lies about 0.18 eV higher.", "Holes, whose edge lies at the zone-boundary point k = (0, 0, 1): 12000 mₑ in the ab plane and over 100000 along c, with a harmonic mean of 18000. Their density-of-states mass, that of one band with both spins which would hold as many carriers as all their valleys do, is 34.2 mₑ. Four bands of one spin meet at the edge, to within 5 meV. The other spin's edge lies about 1.18 eV lower.", "The gap of these bands, 1.42 eV, is well under HSE06's, 3.99, so their edges may be other states than the real ones, or have other shapes.", "The interpolation failed our checks on a uniform k-mesh of 75 points, so these masses are from one of 200, with any finer points near the band edges.", "A check of the slopes at some points suggests that the interpolation makes the electrons about 14% too heavy.", "The remaining notes are on the crystal's structure and ground state.", "The magnetic order is undecided, since the lowest states are too close to rank with confidence.", "The ground state's band edges weren't searched for again with spin–orbit coupling, so its gap with that may be too wide."], "on_the_method": {"known_error": "We have no test on magnets or on bands as narrow as its electrons' and holes', whose masses depend strongly on the functional, and whose real carriers often hop as small polarons."}}, "run_times": {"this_property": ["r²SCAN single point with band energies, 14 runs (44 atoms, 4×4×4 k-mesh, spin-polarised): from 77 s (bands at 1 k-point) to 5.1 min (bands at 160 k-points) on 16 vCPUs (AMD EPYC), summing to 43 min.", "BoltzTraP2, band interpolation and Boltzmann transport, 2 runs (44 atoms, 20 bands): 3 s (34 irreducible k-points) and 4 s (14 irreducible k-points) on 4 vCPUs (AMD EPYC).", "Together these used 12 vCPU-hours."]}}